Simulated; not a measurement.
{"property": "capture of carriers at a defect's level", "host": "Hf₀.₅Zr₀.₅O₂ in hafnia's polar orthorhombic form, with Hf and Zr in alternate (001) planes", "formula": "HfZrO4", "space_group": "Pc", "defect": "S on a site of O", "symbol": "S_O", "level": "(+5/+4)", "lies_on": "site 4 of O's 4 kinds (2 Hf and 2 Zr at a mean 2.19 Å in the crystal)", "method": "Every value is calculated by DFT, and not measured, in our plane-wave PAW DFT code. Each is under its method's name: the screened hybrid HSE06; DD-r²SCAN, which is r²SCAN with a share of 1/ε∞ = 0.205 of unscreened exact exchange; the middle-range hybrid HISS; or plain r²SCAN, whose gap is too narrow. The cell has 144 sites, on r²SCAN's lattice, with one mean-value k-point and smooth cutoffs centred on 510 eV (HSE06 and HISS) and 540 eV (DD-r²SCAN and r²SCAN). Each charge's start came from a search of many sites, shapes and spins in r²SCAN and HSE06. HSE06 relaxed those starts. To find two states that a downhill path joins, one charge's structure is then given the other charge and relaxed. Each method relaxed both states at those spins, and followed each along the line through the minima, with closed shells kept unpolarised. Lower electronic states were searched for at both minima's structures, and not at the other points. The points take a looser SCF tolerance than the default, which moved a test's energy by under 0.2 meV. Where the carrier leaves its orbital on the defect, the difference of the two curves is extended as a straight line. Levels have Kumagai and Oba's correction (Phys. Rev. B 89, 195205), and count from that method's own band edges. The ions beyond the cell are added, as a second vibration that a point charge displaces, to the relaxation energies, Huang–Rhys factors, light, barriers and cross-sections. Cross-sections follow Alkauskas, Yan and Van de Walle (Phys. Rev. B 90, 075202), on each method's anharmonic curves. All take HSE06's electron–phonon coupling with the bands within 26 meV of the edge, uncorrected for the cell's charge, and a point charge's Sommerfeld factor at HSE06's harmonic mean mass. That analysis is by our own code. There is no spin–orbit coupling, dispersion term, vibrational entropy or narrowing of the gap by vibrations.", "lab_check": {"result": "This kind missed most of the marks that were set before it was compared with measurements. Only its levels passed. The figures are HSE06's, mostly for Si, Ge and GaN, and no gate oxide or silicon nitride was checked.", "levels": "Passed in HSE06 and DD-r²SCAN, and missed in the other two. 55 of 57 were found, and missed by 0.13 eV on average (10% of the gap), and by up to 0.67. DD-r²SCAN's missed by 0.13, HISS's by 0.18 and r²SCAN's by 0.28. Differences within a host missed by 0.14 eV, which is 90% of their mean size, though those over 0.2 eV had the right sign in 93% of pairs. The only three in oxides (Ga₂O₃ and ZnO) were all about 0.4 eV too shallow (34 to 71% of their depth). HSE06's gaps of GaN and AlN are 8% too narrow, and the other hybrids' 5 to 16% too wide. Oxides' gaps may be further off.", "relaxation_energies": "Missed. 20 were too large by 0.17 eV on average (53% of the measured mean), as an offset and not a factor, and the other hybrids' were larger still. In GaN about 0.07 eV of that comes from how the measured ones are defined. Changes within a host were good to 28%, and those over 0.1 eV had the right sign in 96% of pairs. Ten phonon energies were 37% too low, largely as they leave out the ions beyond the cell.", "light": "Missed. All 16 energies were too low, by 0.45 eV on average (17%; DD-r²SCAN's missed by 12% and HISS's by 11%) and by up to 1.3 in ZnO, though changes over 0.2 eV within a host all had the right sign. Ten widths in GaN were within 11% on average, but their order was unreliable.", "cross_sections": "Missed badly. 30 of 44 got a value. The 16 that release under three times their relaxation energy were off by a median factor of 10, and by up to 10⁵. The other 14 were off by a median factor of about 6,000, and by up to 10¹⁰ or more, nearly all too low, as were all 7 at attractive centres.", "barriers": "Missed. The cross-sections' own had a value for only 11, which missed by 0.02 eV on average, or as much as their size. Of the 16 classical barriers on the curves, 8 were under 0.1 eV, and the rest were 0.12 to 2.3 eV. So a high barrier or a small cross-section here doesn't show that the real capture is slow."}, "known_error": "A random sample, of 69 levels of 25 defects, was repeated in HSE06 in a cell about twice as large, at one k-point. In gaps over 2 eV the levels moved by 0.3% of the gap on average, the relaxation energies by 1.5% of their mean and the barriers by 5% of theirs. In narrower gaps those were 1.3%, 7% and 27%, the last mostly in a few cases. Cross-sections typically moved under twofold, but at worst by over 10⁵ (in Ge). By the later, fuller set of those repeats, about one in nine distances between the minima, and one in seven Huang–Rhys factors, moved by 10% or more. Searching 26 crossings in all coordinates changed their barriers by about 20% of their mean, and lowered 5 by over 0.1 eV. In a small cell, VASP's HSE06 repeated 172 sums of the two relaxation energies to 0.3% of their mean in the wider gaps, and to 0.5% in the narrower. In one more it ended in another electronic state, and was 55% higher. A barrier that rests on an extended curve is rough. Searching 47 defects again, with three times the random moves, found a state that was over 0.1 eV lower at 5 of their 154 stable charges (3%), all in oxides.", "definitions": "Q is the mass-weighted distance along the straight line from the higher charge's minimum (x = 0) to the lower's (x = 1). A charge's relaxation energy is its energy at the other's structure above its own minimum. Its phonon energy is from the cell's curvature along Q about that minimum, and its Huang–Rhys factor counts the phonons in its relaxation. A barrier on the curves is the least classical energy at which the two states meet, with the carrier at its band's edge. Tunnelling or a crossing off the line can make a real activation energy far lower, and a repulsive centre's field adds to it. Marcus's is (released − λ)²/4λ, for the mean relaxation energy λ, where the two are within twofold. A capture is inverted if it releases more than the final charge's relaxation energy. Light's energies are vertical ones, between the level and that band's edge. They're given where they lie in the gap and both charges keep the carrier on the defect, and don't show that it glows. A width is at half height, for a Gaussian. It takes one vibration along the line for all those in the cell, and so is narrower than they would give wherever soft and stiff ones both take part. A cross-section is for direct capture by many phonons alone, into one final structure, and is the coefficient over √(3kT/m), with the density-of-states mass. It leaves out capture through excited or hydrogen-like states, other vibrations, Auger capture and light, so a real one can be far larger. The carrier is taken to be in its band, though many oxides trap holes by themselves. A host's atom between the sites, with an empty site beside it, has sometimes just swung aside by about 1 Å, with its bonds whole. A small v is a vacancy.", "notes_with_values_in_HSE06_unless_they_name_another_method": ["In this host HSE06 traps a hole with no defect, about 0.35 eV from its band's edge. So a defect binds one only by as much as its level is deeper than that.", "Some of these results are doubtful; see the notes after them."], "band_gap_eV": {"HSE06": 5.62, "DD-r²SCAN": 6.33, "HISS": 6.49, "r²SCAN": 4.47}, "level_above_valence_band_eV": {"HSE06": 1.05, "DD-r²SCAN": 1.38, "HISS": 1.48, "r²SCAN": 0.35}, "distance_between_the_minima_u½Å": {"HSE06": 7.1, "DD-r²SCAN": 6.86, "HISS": 6.83, "r²SCAN": 6.91}, "longest_move_of_an_atom_Å": {"HSE06": 0.93, "DD-r²SCAN": 0.9, "HISS": 0.9, "r²SCAN": 0.9}, "part_of_each_relaxation_energy_from_ions_beyond_the_cell_eV": 0.29, "states": [{"charge": 5, "net_spin_μB": 1, "structure_in_HSE06": "One O lies between the sites, with 1 S at 1.56 Å, 2 Hf at 2.23 to 2.75 Å, 1 Zr at 2.25 Å and 6 O at 2.46 to 2.78 Å. One S lies between the sites, with 2 O at 1.56 to 1.58 Å, 3 Hf at 2.46 to 3.01 Å and 1 Zr at 2.75 Å. A 4-fold site of O is empty, 1.16 Å from the O and 2.63 Å from the S. A 4-fold site of O is empty, 1.63 Å from the O and 1.55 Å from the S. The two empty sites are 2.66 Å apart. Those two atoms are 1.56 Å apart. Of the host's other atoms, these have drawn together: Zr–O from 3.23 to 2.29 Å, Hf–O from 3.28 to 2.65 Å and Zr–O from 3.23 to 2.40 Å.", "relaxation_is_a_rough_one_from_an_extended_curve_in": "r²SCAN", "relaxation_energy_eV": {"HSE06": 1.56, "DD-r²SCAN": 1.58, "HISS": 1.73, "r²SCAN": 1.39}, "phonon_energy_meV": {"HSE06": 34, "DD-r²SCAN": 33, "HISS": 35, "r²SCAN": 32}, "Huang_Rhys_factor": {"HSE06": 41.0, "DD-r²SCAN": 42.0, "HISS": 45.0, "r²SCAN": 38.0}}, {"charge": 4, "net_spin_μB": 0, "structure_in_HSE06": "One S lies between the sites, with 2 O at 1.60 Å, 1 Zr at 2.36 Å and 2 Hf at 2.44 to 3.13 Å. A 4-fold site of O is empty, 1.25 Å from the O and 2.83 Å from the S. A 4-fold site of O is empty, 1.58 Å from the O and 1.05 Å from the S. The two empty sites are 2.66 Å apart. Those two atoms are 1.60 Å apart. Of the host's other atoms, these have drawn together: Zr–O from 3.23 to 2.36 Å and Zr–O from 3.23 to 2.42 Å.", "relaxation_energy_eV": {"HSE06": 2.28, "DD-r²SCAN": 2.38, "HISS": 2.47, "r²SCAN": 2.15}, "phonon_energy_meV": {"HSE06": 34, "DD-r²SCAN": 34, "HISS": 36, "r²SCAN": 32}, "Huang_Rhys_factor": {"HSE06": 63.0, "DD-r²SCAN": 65.0, "HISS": 64.0, "r²SCAN": 61.0}}], "electron_capture": {"reaction": "S_O(+5) + e⁻ → S_O(+4)", "centre": "attractive", "energy_released_eV": {"HSE06": 4.57, "DD-r²SCAN": 4.95, "HISS": 5.01, "r²SCAN": 4.11}, "barrier_rests_on_an_extended_curve_in": "r²SCAN", "barrier_on_the_curves_eV": {"DD-r²SCAN": "not found, as too few points count", "HISS": "not found, as too few points count"}, "Marcus's_barrier_eV": {"HSE06": 0.92, "DD-r²SCAN": 1.11, "HISS": 1.01, "r²SCAN": 0.78}, "emitted_light_eV": {"HSE06": 2.29, "DD-r²SCAN": 2.57, "HISS": 2.54, "r²SCAN": 1.97}, "its_width_at_0_K_eV": {"HSE06": 0.44, "DD-r²SCAN": 0.46, "HISS": 0.46, "r²SCAN": 0.44}, "doubts_on_the_cross_section": "An attractive centre often captures much faster through its hydrogen-like states.", "direct_multiphonon_cross_section_at_300_K_cm²": {"HSE06": "under 1e-24", "r²SCAN": 1.3e-23}, "in_HSE06": {"coupling_eV_per_u½Å": 0.023, "coupling_taken_at": "S_O(+4)", "Sommerfeld_factor_at_300_K": 46.0}}, "hole_capture": {"reaction": "S_O(+4) + h⁺ → S_O(+5)", "centre": "repulsive", "energy_released_eV": {"HSE06": 1.05, "DD-r²SCAN": 1.38, "HISS": 1.48, "r²SCAN": 0.35}, "barrier_rests_on_an_extended_curve_in": "r²SCAN", "barrier_on_the_curves_eV": {"DD-r²SCAN": 0.02, "HISS": 0.02}, "Marcus's_barrier_eV": {"HSE06": 0.1, "DD-r²SCAN": 0.05, "HISS": 0.05, "r²SCAN": 0.28}, "absorbed_light_that_frees_the_carrier_eV": {"HSE06": 3.33, "DD-r²SCAN": 3.76, "HISS": 3.96, "r²SCAN": 2.5}, "doubts_on_the_cross_section": "A point charge overstates the repulsion of so heavy or weakly screened a carrier.", "direct_multiphonon_cross_section_at_300_K_cm²": {"HSE06": 6.5e-22, "DD-r²SCAN": 1.9e-20, "HISS": 1.5e-20, "r²SCAN": "under 1e-24"}, "its_range_among_the_hybrids_in_decades": 1.5, "in_HSE06": {"coupling_eV_per_u½Å": 0.012, "coupling_taken_at": "S_O(+5)", "Sommerfeld_factor_at_300_K": 1e-06, "coefficient_at_300_K_cm³_per_s": 4.8e-15, "cross_section_cm²": {"150 K": 2e-24, "450 K": 1.1e-20}, "its_activation_energy_near_300_K_eV": 0.2}}, "agreement_between_methods": {"the_level_lies": {"in the gap's lower half": "HSE06, DD-r²SCAN, HISS and r²SCAN"}, "the_lower_barrier_on_the_curves_is": {"the hole's": "HSE06 and r²SCAN"}, "the_electron's_capture_is": {"inverted": "HSE06, DD-r²SCAN, HISS and r²SCAN"}, "the_hole's_capture_is": {"not inverted": "HSE06, DD-r²SCAN, HISS and r²SCAN"}, "range_of_λ_among_the_hybrids_as_percent_of_its_mean": 9}, "atoms_in_HSE06": {"orbital_that_takes_the_carrier": "By Löwdin's projections at x = 0.5 and one k-point, which can make like atoms differ, it has 47% on S1 (mostly p), 12% on O1 (mostly p), 8% on O2 (mostly p) and 6% on Zr1 (mostly d), and 2% on the half of the atoms that is furthest from the defect.", "bonds_and_near_distances_that_change_most_Å_from_+5_to_+4": ["S1–O3 2.17 → 3.12", "Zr3–S1 3.242 → 4.066", "Zr2–S1 4.152 → 3.407", "Hf2–S1 3.330 → 3.889", "Hf4–S1 2.849 → 3.329", "Zr4–S1 3.665 → 3.246", "Zr1–S1 2.748 → 2.364"], "columns": "atom | place at x = 0, in Å from the defect's middle | move to x = 1, in Å | moments at x = 0 and 1, in μB | Bader charges likewise", "nearest_atoms": ["O1 | -0.39 0.09 0.13 | 0.06 -0.07 -0.07 | 0.09 0.00 | -1.37 -1.34", "S1 | 0.56 -0.98 -0.49 | 0.49 0.20 0.77 | 0.42 0.00 | 1.69 1.22", "O2 | 0.42 -2.21 0.49 | 0.09 -0.05 0.01 | 0.05 0.00 | -1.37 -1.32", "O3 | -0.95 -1.85 -1.78 | -0.01 0.01 -0.09 | 0.24 0.00 | -1.23 -1.35", "Hf1 | -0.02 1.91 -1.10 | 0.06 -0.10 -0.05 | 0.01 0.00 | 2.75 2.75", "O4 | 1.01 0.37 -2.23 | 0.08 -0.04 -0.05 | 0.02 0.00 | -1.35 -1.39", "Zr1 | -0.36 -1.00 2.10 | -0.07 0.04 0.02 | 0.01 0.00 | 2.69 2.62", "Hf2 | -2.72 -0.83 -1.00 | 0.11 -0.02 -0.01 | 0.01 0.00 | 2.79 2.79", "O5 | 1.73 -2.45 -1.81 | -0.03 0.04 -0.09 | 0.03 0.00 | -1.33 -1.36", "O6 | -1.64 0.60 -2.15 | 0.04 0.03 -0.01 | 0.00 0.00 | -1.39 -1.39", "O7 | -3.75 0.41 0.26 | 0.06 0.00 -0.03 | 0.00 0.00 | -1.38 -1.38", "O8 | 0.70 2.53 0.70 | -0.02 -0.04 -0.02 | 0.00 0.00 | -1.36 -1.38", "Hf3 | 2.91 -0.78 -1.21 | -0.06 -0.01 -0.17 | 0.04 0.00 | 2.68 2.67", "O9 | -1.87 2.99 0.45 | -0.06 0.08 0.07 | 0.00 0.00 | -1.39 -1.38", "O10 | 1.05 0.39 2.62 | -0.08 0.06 0.19 | 0.00 0.00 | -1.38 -1.37", "Zr2 | 2.51 1.93 1.75 | -0.05 0.01 0.02 | 0.01 0.00 | 2.74 2.72", "Hf4 | -0.05 -3.67 -1.21 | 0.01 0.13 -0.02 | 0.01 0.00 | 2.76 2.78", "Zr3 | -0.35 -0.72 -3.59 | 0.02 -0.04 0.04 | 0.01 0.00 | 2.75 2.76", "Zr4 | 2.40 -3.47 1.47 | -0.03 -0.01 0.00 | 0.01 0.00 | 2.76 2.75"]}, "curves_in_HSE06": {"columns": "x | Q in u½Å | the cell's energy in eV above its own minimum, of S_O(+5) | of S_O(+4). Brackets mark a point that the curve leaves out, as one charge's electrons are changing their state there or before it, and a dash one that wasn't obtained.", "points": ["-0.53 | -3.79 | 2.504 | (5.992)", "-0.39 | -2.76 | 1.384 | 4.624", "-0.26 | -1.86 | 0.614 | 3.462", "-0.16 | -1.15 | 0.219 | 2.730", "0.00 | 0.00 | 0.000 | 1.995", "0.12 | 0.89 | 0.094 | 1.718", "0.25 | 1.77 | 0.298 | 1.555", "0.38 | 2.66 | 0.507 | 1.377", "0.50 | 3.55 | 0.662 | 1.107", "0.62 | 4.44 | 0.767 | 0.752", "0.75 | 5.32 | 0.872 | 0.386", "0.88 | 6.21 | 1.029 | 0.106", "1.00 | 7.10 | 1.269 | 0.000", "1.15 | 8.14 | (1.678) | 0.161", "1.28 | 9.10 | (2.214) | 0.598", "1.43 | 10.17 | – | 1.377", "1.61 | 11.40 | – | 2.553"]}, "host_crystal": {"primitive_cell_Å": ["0.0000 5.0511 0.0000", "-0.0077 0.0000 5.0781", "5.2654 0.0000 -0.0080"], "supercell_matrix": [[-2, 1, -1], [1, -2, -1], [-1, -2, 1]], "nearest_image_Å": 12.5, "means_over_directions_in_r²SCAN": {"optical_permittivity": 4.88, "static_permittivity": 23.6, "mean_longitudinal_optical_phonon_meV": 83}, "masses_of_one_band_and_valley_in_HSE06": {"electron": {"density_of_states": 1.8, "harmonic_mean": 1.8}, "hole": {"density_of_states": 2.5, "harmonic_mean": 1.7}}}, "notes_on_the_results": {"notes_with_values_in_HSE06_unless_they_name_another_method": ["In S_O(+5), S has left its site.", "S_O(+5) is never the lowest charge (a negative U), by at least 1.37 eV: +6 and +2 are equal at 1.68 eV from the valence band's edge, though their lowest states and its own aren't all on one kind of site.", "This S_O(+4) lies 0.40 eV above the lowest that was found at that charge, which lies on site 3 of O's 4 kinds (2 Hf and 2 Zr at a mean 2.19 Å in the crystal). The level between the two charges' lowest states, which needs a change of site, is at 0.65 eV from the valence band's edge.", "In S_O(+4), S has left its site.", "S_O(+4) is never the lowest charge (a negative U), by at least 0.34 eV: +6 and +2 are equal at 1.68 eV from the valence band's edge, though their lowest states and its own aren't all on one kind of site.", "In HSE06, DD-r²SCAN, HISS and r²SCAN the charge correction of S_O(+5) is large or fits poorly, so the level is less sure.", "In HSE06, DD-r²SCAN, HISS and r²SCAN the charge correction of S_O(+4) is large or fits poorly, so the level is less sure.", "In HSE06, DD-r²SCAN, HISS and r²SCAN an atom moves by over 0.6 Å, so one straight vibration describes the change only roughly.", "At charges of +5 and above the search for structures is much less sure in this polar host."]}, "run_times": ["HSE06 relaxation and search for lower electronic states in our DFT code, 4 runs (144 atoms): 28 to 37 s each on one H100.", "HSE06 in our DFT code: both charges' relaxations, the points of both curves, and the searches for lower electronic states (144 atoms): 276 s on one H100.", "HSE06 relaxation of the perfect supercell, and band edges in the primitive cell, in our DFT code (144 atoms): 24 s on one H200.", "HSE06 electron–phonon couplings with the band edges in our DFT code (144 atoms): 143 s on one H100.", "DD-r²SCAN in our DFT code: both charges' relaxations, the points of both curves, and the searches for lower electronic states (144 atoms): 298 s on one H100.", "DD-r²SCAN relaxation of the perfect supercell, and band edges in the primitive cell, in our DFT code (144 atoms): 24 s on one H200.", "HISS in our DFT code: both charges' relaxations, the points of both curves, and the searches for lower electronic states (144 atoms): 317 s on one H100.", "HISS relaxation of the perfect supercell, and band edges in the primitive cell, in our DFT code (144 atoms): 34 s on one H200.", "r²SCAN in our DFT code: both charges' relaxations, the points of both curves, and the searches for lower electronic states (144 atoms): 1,256 s on 32 vCPUs (AMD EPYC 9755).", "r²SCAN relaxation of the perfect supercell, and band edges in the primitive cell, in our DFT code (144 atoms): 17 s on 32 vCPUs (AMD EPYC)."]}